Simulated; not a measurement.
{"formula": "NbIrSe4", "space_group": "Cm", "property": "Mössbauer parameters", "of": {"nucleus": "193Ir"}, "method": {"name": "r²SCAN+rVV10", "program": "dft", "known_error": "These runs use's own PAW data, which differ from the ground state's."}, "notes": ["Spin–orbit coupling is left out, which can move the gradients at and beside Ir. In our tests it moved some heavy elements' by next to nothing, and Bi's in Bi₂Se₃ by over half."], "caution": "The crystal's structure or ground state is in some doubt; see the notes after the results.", "values": {"sites": {"Ir": {"isomer_shift_mm_per_s": -0.58, "quadrupole_splitting_mm_per_s": 1.81, "Vzz_1e21_V_per_m2": 11.4, "asymmetry": 0.44, "Vzz_axis": "at 73° to its shortest bond (to Se)"}}}, "structure": {"cell": {"a": 13.208, "b": 3.598, "c": 5.873, "beta": 109.68}, "sites": [["Ir", "2a", 0, 0, 0], ["Nb", "2a", 0.49, 0, 0.5967], ["Se", "2a", 0.1034, 0, 0.4494], ["Se", "2a", 0.3927, 0, 0.1084], ["Se", "2a", 0.6344, 0, 0.9905], ["Se", "2a", 0.8526, 0, 0.5953]], "relaxed_in": "r²SCAN+rVV10", "starting_structure": "a calculated one from the Alexandria database"}, "ground_state": {"method": "r²SCAN+rVV10", "program": "dft", "energy_above_hull_meV_per_atom": 10, "magnetic_order": "none"}, "notes_on_the_results": {"notes": ["The parameters are for atoms at rest. Velocities are for the γ ray of 73 keV. The splitting has the sign of eQVzz, for the ground level's tabulated quadrupole moment Q of +751 mb (Stone, IAEA, INDC(NDS)-0833, 2021).", "By Löwdin's projections in the DFT code, Ir's d orbitals hold 7.83 electrons, and dxy + dx²−y² − (dxz + dyz)/2 − dz² is +0.13, with z along the axis of Vzz. These counts move charge from anions to cations, so they compare only between sites with like neighbours, and to about 0.03 electron. A positive imbalance makes Vzz more positive, but uneven p orbitals, which aren't counted, often outweigh it.", "The isomer shift is against Ir metal, from the density at the nucleus by a straight line that is fitted to the measured shifts of 7 sites. So few sites make the known error itself unsure, and five of them are complex ions, which we calculated in salts of our own choice.", "The remaining notes are on the crystal's structure and ground state.", "The crystal lies 10 meV per atom above another structure of this formula, one built by analogy with a form of NbIrTe₄, in space group Pmn2_1.", "In r²SCAN+rVV10, a gap as narrow as this crystal's is often half the real one, or less."]}, "run_times": {"this_property": ["r²SCAN+rVV10 single point with electric field gradients (6 atoms, 336 k-points): 50 s on 4 vCPUs (Intel Xeon).", "r²SCAN+rVV10 single point (6 atoms, 336 k-points): 38 s on 4 vCPUs (AMD EPYC).", "Together these used 5.9 vCPU-minutes."]}}